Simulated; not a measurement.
{"formula": "Y2Pd4Zn3", "space_group": "Cmce", "property": "plasma frequency and Fermi velocity", "method": {"name": "r²SCAN", "program": "The DFT code and BoltzTraP2 26.3.1", "known_error": "In our tests on 28 metals, its plasma frequencies missed the measured ones by 13% in the median and were mostly too high, most of all in the magnets Fe and FeSn, at 1.7 and 2.6 times the measured."}, "notes": ["BoltzTraP2 interpolated the bands from 5616 irreducible k-points. The sums over the Fermi surface are at 300 K, without spin–orbit coupling. The plasma frequency is Drude's, unscreened. All electrons are taken to have one mean free path λ, which isn't calculated. Correlations that make electrons heavier are left out."], "structure": {"cell": {"a": 5.547, "b": 15.077, "c": 7.55}, "sites": [["Y", "8f", 0, 0.1133, 0.4187], ["Pd", "8e", 0.25, 0.4418, 0.25], ["Pd", "8f", 0, 0.178, 0.0232], ["Zn", "4a", 0, 0, 0], ["Zn", "8e", 0.25, 0.2727, 0.25]], "relaxed_in": "r²SCAN", "starting_structure": "a calculated one from the Open Quantum Materials Database"}, "values": {"plasma_frequency_eV": 2.65, "rms_fermi_velocity_1e5_m_per_s": 3.55, "resistivity_times_mean_free_path_1e-16_ohm_m2": 26.8, "lowest_plasma_frequency_eV": 2.14, "highest_plasma_frequency_eV": 3.04, "resistivity_times_mean_free_path_along_best_axis_1e-16_ohm_m2": 22.1, "resistivity_times_mean_free_path_along_worst_axis_1e-16_ohm_m2": 36.8}, "ground_state": {"method": "r²SCAN", "program": "dft", "energy_above_hull_meV_per_atom": 10, "magnetic_order": "none"}, "notes_on_the_results": {"notes": ["The plasma frequency is 3.04 eV along b, 2.70 along c and 2.14 along a, with a root mean square of 2.65. On their own k-mesh, these sums have 0.38 states per eV and atom at the Fermi level.", "The resistivity times λ is 22.1 × 10⁻¹⁶ Ω m² along b, 25.4 along c and 36.8 along a, with a harmonic mean of 26.8."]}, "run_times": {"this_property": ["r²SCAN single point with band energies, 19 runs (18 atoms, 160 k-points): from 18 s (bands at 122 k-points) to 2.1 min (bands at 802 k-points) on 16 vCPUs, summing to 19 min.", "BoltzTraP2, band interpolation and Boltzmann transport, 5 runs (18 atoms, 8 bands): from 2 s (50 irreducible k-points) to 27 s (2,049 irreducible k-points) on 4 vCPUs, summing to 44 s.", "BoltzTraP2, band interpolation and Boltzmann transport (18 atoms, 8 bands, 5,616 irreducible k-points): 1.9 min on 32 vCPUs (AMD EPYC).", "Together these used 6.2 vCPU-hours."]}}